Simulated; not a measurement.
{"step": "NH* + O* → OH* + N*", "face": "C54-TiSi₂(111)", "about": "Part of a network of reactions for the thermal atomic layer deposition of TiSi2 on itself. The slab was cut from the crystal at rev-vdW-DF2's lattice (a = 4.805, b = 8.267, c = 8.541 Å), and is 6.9 Å thick, with its lowest 42% of atoms held and Si outermost. In rev-vdW-DF2 it had the lowest surface energy of 26 endings of 9 low-index faces that aren't polar, each in its smallest cell, at chemical potentials midway between those of the film's equilibria with its two neighbouring solids. In rev-vdW-DF2's tests of this slab with Cl, CO and an adatom, a finer k-mesh than the energies' moved an energy of adsorption by up to 0.01 eV (1.1%), a wider cell (where the site was the same) by 0.006 eV (0.5%), and more held layers by 0.04 eV (3.5%), where the percentages are of those energies' mean size. The film is taken to be this form of the crystal, though it may grow in another, or be amorphous.", "method": "Plane-wave PAW DFT in our DFT code. rev-vdW-DF2 made the structures and vibrations, from starts that learned potentials proposed, and r²SCAN+rVV10, optB88-vdW and RPBE are single points on those structures. optB88-vdW is close kin to rev-vdW-DF2, so their agreement shows little, and RPBE has no dispersion, so it binds large fragments too weakly. A star marks what is adsorbed. Each fragment is alone in its cell on a clean face, where a film that grows is crowded and rough. Energies are electronic, with no zero-point energy unless they say so. The slab is Ti24Si48, with its lowest 30 atoms held, in a cell of 1.36 nm² by 22.5 Å, with a dipole correction. Its k-mesh is 2×2 shifted for structures and 3×3 for energies, which are extrapolated from a Gaussian smearing of 0.2 eV. Each energy had a search for lower electronic states. rev-vdW-DF2's also tested for a magnet, and the other methods have spin only where it found one. Wavenumbers are with the slab held still, so by the reduced mass the stretch of a bond to one of its atoms is too low, by up to about half where that atom is much the lighter. Reactants and products are each at their lowest found, and apart, from runs that aren't among those timed here. Atoms count as bonded within 1.22 times the sum of their covalent radii plus 0.1 Å, and hollows of different stacking aren't told apart.", "search": "The learned potential PET-MAD began 18 scans and 40 guesses with the bonds half made, and refined the lowest, which it also tried at 24 other places. Another learned potential climbed from 32 copies of the lowest tops. DFT tried 2 of the lowest paths, and a lower one may exist. Moves between sites and conformers are taken to be faster than the step. One calculator jumped between all these structures, which is the likely cause of any warning on its trajectory's energy.", "known_errors": ["Against 15 barriers of small molecules on Ru, Rh, Ir and NiAl, derived from measurements (three are those of functionals that match molecular beams, one of them RPBE), the mean absolute error was 0.41 eV (46% of the mean size) in rev-vdW-DF2, 0.50 (55%) in r²SCAN+rVV10, 0.35 (39%) in optB88-vdW and 0.16 (18%) in RPBE. On average rev-vdW-DF2 put the 7 from the gas 0.56 eV (77%) too low, the 5 splittings on the surface 0.29 eV (31%) too low and the 3 recombinations 0.28 eV (22%) too high. In rev-vdW-DF2, 29 differences between them of over 0.2 eV (0.87 on average) were 58% off, and 86% had the right sign. So rev-vdW-DF2 missed our pass mark (0.2 eV and 25%, with differences under 50% off and 85% right in sign). RPBE met it. Trends between faces are barely tested. No measured case had a halogen, a precursor or a large ligand, or was on Mo or a silicide.", "A random 162 steps were searched again on PET-MAD alone, about three times as hard and from another seed. In rev-vdW-DF2 its top was over 0.1 eV lower (about 14% of a typical barrier) in 24, and that much higher in 11. Only 10 of the lower ones were converged saddles that lead to the products, and those were at most 0.5 eV lower.", "As a test of the program alone, VASP made r²SCAN+rVV10 single points on the same structures for 1099 steps of smaller fragments without spin. Its barriers differed from our DFT code's by a mean 0.004 eV (0.6% of their mean size), and by at most 0.03."], "outcome": "The top is a saddle that was converged on DFT's forces, with a negative curvature along its mode. DFT relaxations from its two sides gave the structures before and after it. Those could stop at 0.05 eV/Å, so either may be a shelf and no true minimum.", "top_above_the_reactants_eV": {"rev-vdW-DF2": 0.53, "r²SCAN+rVV10": 0.64, "optB88-vdW": 0.57, "RPBE": 0.69, "range": "0.16 eV, 26% of their mean size (0.11 eV without RPBE)"}, "reaction_energy_eV": {"rev-vdW-DF2": 0.36, "r²SCAN+rVV10": 0.38, "optB88-vdW": 0.38, "RPBE": 0.39, "range": "0.03 eV, 8% of their mean size (0.02 eV without RPBE)", "signs": "agree"}, "rates": {"about": "By transition-state theory, at kT/h over the highest in free energy of the top and the two sides, with no tunnelling, diffusion or count of equivalent paths. Where two fragments meet, a constant is per site, and is to be multiplied by both coverages. The adsorbate's atoms vibrate harmonically on a rigid slab, with imaginary modes and those under 50 cm⁻¹ raised to that, which understates the entropy of what is loosely bound.", "°C": [200, 300, 400], "forward": {"rev-vdW-DF2_zero_point_change_to_the_top_eV": -0.14, "rev-vdW-DF2_prefactor_over_the_top_at_300_°C_per_s": "6.1e+12", "log10_rate_constant_per_s": {"rev-vdW-DF2": [8.6, 9.3, 9.9], "r²SCAN+rVV10": [7.4, 8.4, 9.1], "optB88-vdW": [8.1, 9.0, 9.6], "RPBE": [6.9, 8.0, 8.7], "range": [1.7, 1.3, 1.2], "range_without_RPBE": [1.2, 0.9, 0.8]}}, "backward": {"rev-vdW-DF2_zero_point_change_to_the_top_eV": -0.12, "rev-vdW-DF2_prefactor_over_the_top_at_300_°C_per_s": "2.9e+12", "log10_rate_constant_per_s": {"rev-vdW-DF2": [11.9, 12.0, 12.1], "r²SCAN+rVV10": [11.0, 11.3, 11.5], "optB88-vdW": [11.7, 11.9, 12.0], "RPBE": [10.6, 10.9, 11.2], "range": [1.3, 1.1, 0.9], "range_without_RPBE": [0.9, 0.7, 0.6]}}}, "in_rev-vdW-DF2": {"apart": {"NH*": "N to 2 Si and 1 Ti", "O*": "O to 1 Si and 1 Ti", "N*": "N to 2 Si and 2 Ti", "OH*": "O to 1 Si and 1 Ti"}, "along_the_path": {"before": {"eV_against_the_top_on_the_structures_mesh": -0.54, "parting_N1–H2_Å": 1.03, "forming_H2–O3_Å": 2.69, "bonded": "N to 2 Si and 2 Ti; O to 1 Si and 1 Ti"}, "top": {"eV_against_the_top_on_the_structures_mesh": 0.0, "parting_N1–H2_Å": 1.3, "forming_H2–O3_Å": 1.26, "bonded": "N to 2 Si and 2 Ti; O to 1 Si and 1 Ti"}, "after": {"eV_against_the_top_on_the_structures_mesh": -0.38, "parting_N1–H2_Å": 2.42, "forming_H2–O3_Å": 0.98, "bonded": "N to 2 Si and 2 Ti; O to 1 Si and 1 Ti"}}, "at_the_top": {"bonds_to_the_slab_Å": {"N1–Si(s)": [1.81, 1.81], "N1–Ti(s)": [2.25, 2.42], "O3–Si(s)": [1.69], "O3–Ti(s)": [2.08]}, "own_bonds_Å": {"N1–H2": 1.3}, "bader_charge_e": -2.88, "bader_charges_e": {"N1": -2.0, "H2": 0.54, "O3": -1.41}, "work_function_eV": {"clean": 4.68, "with_it": 4.68}, "d_band_centre_of_the_bonded_atoms_when_clean_eV": 1.1, "largest_move_of_a_slab_atom_Å": 0.66, "wavenumbers_cm-1": "1287i 275 321 376 555 615 675 1148 1382", "structure_Å": "N1 0.00 0.00 0.05; H2 1.17 -0.23 0.57; O3 2.36 -0.65 0.69; Ti(s) 0.77 0.70 -1.94; Ti(s) -2.18 -0.08 -1.00; Si(s) -0.18 -1.61 -0.74; Si(s) -0.60 1.71 0.18; Ti(s) 3.62 -0.11 -0.88; Si(s) 2.37 -2.26 0.16"}}, "run_times": ["a search for a fragment's poses with the learned potential PET-MAD (74 atoms): 111 s on 16 vCPUs (AMD EPYC).", "a search for a step's saddles with the learned potential PET-MAD (75 atoms): 547 s on 16 vCPUs (AMD EPYC).", "rev-vdW-DF2 search for a saddle and its ends in our DFT code, with the learned potential PET-MAD choosing the steps (75 atoms): 327 s on 16 vCPUs (AMD EPYC).", "rev-vdW-DF2 relaxation of a slab in our DFT code (72 atoms): 25 s on 16 vCPUs (AMD EPYC).", "rev-vdW-DF2 single point on a slab in our DFT code, with a search for lower electronic states, 3 runs (72 to 75 atoms): 15 to 219 s each on 16 vCPUs (AMD EPYC).", "r²SCAN+rVV10 single point on a slab in our DFT code, with a search for lower electronic states, 2 runs (72 to 75 atoms): 68 to 99 s each on 16 vCPUs (AMD EPYC).", "optB88-vdW single point on a slab in our DFT code, with a search for lower electronic states, 2 runs (72 to 75 atoms): 23 to 34 s each on 16 vCPUs (AMD EPYC).", "RPBE single point on a slab in our DFT code, with a search for lower electronic states, 2 runs (72 to 75 atoms): 28 to 31 s each on 16 vCPUs (AMD EPYC).", "searches for saddles and their ends with a learned potential, and not DFT (75 atoms): 5 s on one shared H100.", "rev-vdW-DF2 force constants of an adsorbate by finite differences in our DFT code (75 atoms): 283 s on 16 vCPUs (AMD EPYC)."]}